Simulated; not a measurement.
{"formula": "Cu2FeGeTe4", "space_group": "I-42m", "property": "altermagnetism and spin splitting", "method": {"name": "r²SCAN+rVV10", "program": "dft", "known_error": "Its classing of a given order agreed with a second analysis for all 137 antiferromagnets in our tests, so it is as sure as the calculated order and structure."}, "notes": ["In the calculated order, spins are opposed in half of the Fe–Fe pairs at 6.00 Å and in half at 7.26 Å. The real crystal's pattern can be another.", "The values leave out spin–orbit coupling.", "The remaining notes are on the crystal's structure and ground state.", "r²SCAN+rVV10 can choose the wrong magnetic order, or give one to a crystal that really has none."], "caution": "The crystal's structure or ground state is in some doubt; see the notes after the results.", "structure": {"cell": {"a": 6.002, "c": 11.783}, "sites": [["Cu", "4d", 0, 0.5, 0.25], ["Fe", "2a", 0, 0, 0], ["Ge", "2b", 0, 0, 0.5], ["Te", "8i", 0.2468, 0.2468, 0.1311]], "relaxed_in": "r²SCAN+rVV10", "starting_structure": "a calculated one from the Alexandria database"}, "values": {"is_altermagnet": false, "largest_spin_moment_within_a_sphere_μB": 3.24}, "ground_state": {"method": "r²SCAN+rVV10", "program": "dft", "energy_above_hull_meV_per_atom": 39, "magnetic_order": "antiferromagnetic"}, "notes_on_the_results": {"notes": ["It isn't an altermagnet, since a translation takes one spin's atoms to the other's, which makes the two spins' bands the same at every k-point. None of the orders that were searched is one.", "The remaining notes are on the crystal's structure and ground state.", "Calculated moments can open a gap as narrow as this crystal's in one that is really a metal, as r²SCAN's do in TaSe₂, though a real gap may also be wider."]}}